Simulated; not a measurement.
{"formula": "SnC5ONH4SCl", "space_group": "P-1", "property": "Mössbauer parameters", "of": {"nucleus": "119Sn"}, "method": {"name": "r²SCAN+rVV10", "program": "dft", "known_error": "In our tests its isomer shifts missed 27 measured ones by 0.12 mm/s on average, and its splittings were typically a quarter off, and too large for tin(II)."}, "notes": ["The parameters are for atoms at rest. Velocities are for the γ ray of 23.87 keV. The splitting has the sign of eQVzz, for the excited level's tabulated quadrupole moment Q of −132 mb (Stone, IAEA, INDC(NDS)-0833, 2021).", "The isomer shift is against CaSnO₃ or SnO₂, from the density at the nucleus by a straight line that is fitted to the measured shifts of 27 sites. How well it ranks similar crystals hasn't been tested.", "Spin–orbit coupling is left out, which can move the gradients at and beside Sn. In our tests it moved some heavy elements' by next to nothing, and Bi's in Bi₂Se₃ by over half.", "The remaining notes are on the crystal's structure and ground state.", "In a crystal of molecules, the gap in r²SCAN+rVV10 was typically 35 to 45% narrower than by G₀W₀ in our tests."], "structure": {"cell": {"a": 5.775, "b": 7.457, "c": 9.275, "alpha": 79.6, "beta": 74.41, "gamma": 83.49}, "sites": [["N", "2i", 0.1293, 0.0284, 0.176], ["H", "2i", 0.1049, 0.3572, 0.8821], ["H", "2i", 0.3265, 0.6206, 0.9692], ["H", "2i", 0.3916, 0.1273, 0.9876], ["H", "2i", 0.4544, 0.8339, 0.7276], ["Sn", "2i", 0.2219, 0.7202, 0.4354], ["C", "2i", 0.0426, 0.2691, 0.989], ["C", "2i", 0.1055, 0.9691, 0.741], ["C", "2i", 0.2026, 0.1437, 0.0443], ["C", "2i", 0.1976, 0.7202, 0.9283], ["C", "2i", 0.2693, 0.8379, 0.7943], ["O", "2i", 0.2978, 0.9097, 0.22], ["S", "2i", 0.194, 0.1244, 0.5785], ["Cl", "2i", 0.1833, 0.4606, 0.2947]], "relaxed_in": "r²SCAN+rVV10", "starting_structure": "a measured one from the Crystallography Open Database"}, "values": {"sites": {"Sn": {"isomer_shift_mm_per_s": 3.43, "quadrupole_splitting_mm_per_s": 2.1, "Vzz_1e21_V_per_m2": -24.8, "asymmetry": 0.36, "Vzz_axis": "at 56° to its shortest bond (to O)"}}}, "ground_state": {"method": "r²SCAN+rVV10", "program": "dft", "energy_above_hull_meV_per_atom": 376, "magnetic_order": "none"}, "notes_on_the_results": {"notes": ["By Löwdin's projections, Sn's valence shell holds 1.83 s and 1.51 p electrons, of which the p orbital along the axis of Vzz holds 0.68 electrons, and the two across it 0.41 each on average. These counts move charge from anions to cations, so they compare only between sites with like neighbours, and to about 0.03 electron. In our tests such counts followed large changes of a gradient, but not always those of about 10%. In a few test crystals an s electron was worth about +3.6 mm/s of shift, and a p electron −0.4."]}, "run_times": {"this_property": ["r²SCAN+rVV10 single point with electric field gradients (28 atoms, 112 k-points): 22 s on 16 vCPUs (AMD EPYC).", "r²SCAN+rVV10 single point (28 atoms, 112 k-points): 26 s on 16 vCPUs (Intel Xeon).", "Together these used 13 vCPU-minutes."]}}